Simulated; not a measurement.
{"series": "N in place of the X (X is the site's own atom), at the dangling bond that H104 leaves in a stack of HfO₂/SiO₂ on Si(001), and in stacks of the same bonding, by the channel's share of Ge", "what_changes": "the channel's share of Ge", "about": "These values are gathered from the members' own records, and the series may have further members that aren't given here. A pair of members is compared in the methods that have both. The methods disagree on it if two put it in opposite orders, each by more than any stated margin, and it's otherwise too close to tell if one is within that margin. Signs are counted likewise. A percentage is null where the mean size is within the margin. Agreement between methods doesn't show that they're right.", "quantities": [{"quantity": "the energy that passivation takes up, in eV, with atoms exchanged with their elements and the Fermi level at mid-gap in the material that each member names", "methods_and_checks": [{"for": ["25%: a dangling bond on Si, backed by two Si and one Ge, with Si₀.₇₅Ge₀.₂₅"], "about": "Plane-wave PAW DFT, with waves that fade out about a cutoff of 510 eV and end at 561, the one k-point (¼, ¼, ¼) and 0.01 eV of Gaussian smearing. The meta-GGA r²SCAN and the screened hybrid HSE06 each relaxed all the atoms, at a fixed lattice. The learned potential PET-MAD proposed the forms. Each defect is in its lowest held charge, and a group such as OH is whole unless a note says otherwise. A layer's band edges are calculated apart, in the same functional on a k-mesh, and lined up by the potential at its inner atoms. They are the bulk material's, and lack a thin layer's confinement, though a monolayer's are those of the lone sheet. A crystal's have r²SCAN's shift from spin–orbit coupling, which nothing else has, and a glass's lie in the tails of its bands. Against 10 measured activation energies of H₂'s reaction with dangling bonds and of the H's loss, with zero-point terms, HSE06 was 0.35 eV off on average (16% of their size). That missed our marks, but beat predicting no change between like cases. The others' mean misses were: HISS 0.36 eV (17%), r²SCAN 0.39 eV (18%). At the Si and Ge of a channel, its barriers counted from H₂ in the gas were on average 0.33 eV too low (21%), and its energies to free an H atom 0.48 eV too high (18%). Some of the measured barriers count from H₂ dissolved in the oxide, which could move that first error by 0.1 eV (6%) either way. Those are all in Si, SiGe, SiC or SiO₂, and no other material's, passivant's or step's energy was checked. r²SCAN's anharmonic X–H stretches were on average 2.6% from 12 measured ones, some of them on free surfaces. That failed our check, as it did no better between like cases than predicting no change. Against 10 measured levels of dangling bonds at Si and SiC under SiO₂, HSE06 was 0.58 eV off on average (28% of the gap). That failed our check, as it did no better between like cases than predicting no change. On Si its +1/0 levels were on average 0.31 eV too low (28%), and its 0/−1 levels 0.13 eV too high (12%). On SiC those of a C adatom over a second-layer C, which may not be the measured centre, were 2.01 eV too high (62%). Against 46 measured levels of main-group defects in bulk crystals, placed in the middle of such stacks' channels, HSE06 gave a value for 43, and was 0.13 eV off on average (7% of the gap). That missed our marks, but beat predicting no change between like cases. Against 24 measured levels of transition metals placed likewise, HSE06 was 0.18 eV off on average (13% of the gap). That passed our check. Against 9 measured levels in insulators, which are less surely assigned, HSE06 gave a value for 7, and was 0.54 eV off on average (8% of the insulator's calculated gap), mostly too low. That missed our marks, but beat predicting no change between like cases. Against 36 measured valence offsets at insulators, HSE06 was 0.73 eV off on average (36% of their size), mostly too low. That missed our marks, but beat predicting no change between like cases. HSE06's isotropic hyperfine couplings were a median of 22% from 9 measured ones. That missed our marks, but beat predicting no change between like cases. For HfO₂/SiO₂ on Si₀.₇₅Ge₀.₂₅(001), the HSE06 barrier for holes from amorphous HfO₂ into amorphous SiO₂, as a mean over its interfaces, is 0.54 eV (53%) under the median of 2 laboratories' measurements. "}, {"for": ["50%: a dangling bond on Si, backed by two Si and one Ge, with Si₀.₅Ge₀.₅"], "about": "Plane-wave PAW DFT, with waves that fade out about a cutoff of 510 eV and end at 561, the one k-point (¼, ¼, ¼) and 0.01 eV of Gaussian smearing. The meta-GGA r²SCAN and the screened hybrid HSE06 each relaxed all the atoms, at a fixed lattice. The learned potential PET-MAD proposed the forms. Each defect is in its lowest held charge, and a group such as OH is whole unless a note says otherwise. A layer's band edges are calculated apart, in the same functional on a k-mesh, and lined up by the potential at its inner atoms. They are the bulk material's, and lack a thin layer's confinement, though a monolayer's are those of the lone sheet. A crystal's have r²SCAN's shift from spin–orbit coupling, which nothing else has, and a glass's lie in the tails of its bands. Against 10 measured activation energies of H₂'s reaction with dangling bonds and of the H's loss, with zero-point terms, HSE06 was 0.35 eV off on average (16% of their size). That missed our marks, but beat predicting no change between like cases. The others' mean misses were: HISS 0.36 eV (17%), r²SCAN 0.39 eV (18%). At the Si and Ge of a channel, its barriers counted from H₂ in the gas were on average 0.33 eV too low (21%), and its energies to free an H atom 0.48 eV too high (18%). Some of the measured barriers count from H₂ dissolved in the oxide, which could move that first error by 0.1 eV (6%) either way. Those are all in Si, SiGe, SiC or SiO₂, and no other material's, passivant's or step's energy was checked. r²SCAN's anharmonic X–H stretches were on average 2.6% from 12 measured ones, some of them on free surfaces. That failed our check, as it did no better between like cases than predicting no change. Against 10 measured levels of dangling bonds at Si and SiC under SiO₂, HSE06 was 0.58 eV off on average (28% of the gap). That failed our check, as it did no better between like cases than predicting no change. On Si its +1/0 levels were on average 0.31 eV too low (28%), and its 0/−1 levels 0.13 eV too high (12%). On SiC those of a C adatom over a second-layer C, which may not be the measured centre, were 2.01 eV too high (62%). Against 46 measured levels of main-group defects in bulk crystals, placed in the middle of such stacks' channels, HSE06 gave a value for 43, and was 0.13 eV off on average (7% of the gap). That missed our marks, but beat predicting no change between like cases. Against 24 measured levels of transition metals placed likewise, HSE06 was 0.18 eV off on average (13% of the gap). That passed our check. Against 9 measured levels in insulators, which are less surely assigned, HSE06 gave a value for 7, and was 0.54 eV off on average (8% of the insulator's calculated gap), mostly too low. That missed our marks, but beat predicting no change between like cases. Against 36 measured valence offsets at insulators, HSE06 was 0.73 eV off on average (36% of their size), mostly too low. That missed our marks, but beat predicting no change between like cases. HSE06's isotropic hyperfine couplings were a median of 22% from 9 measured ones. That missed our marks, but beat predicting no change between like cases. For HfO₂/SiO₂ on Si₀.₅Ge₀.₅(001), the HSE06 barrier for holes from amorphous HfO₂ into amorphous SiO₂, as a mean over its interfaces, is 0.54 eV (53%) under the median of 2 laboratories' measurements. For HfO₂/SiO₂ on Si₀.₅Ge₀.₅(001), the HSE06 barrier for electrons from Si₀.₅Ge₀.₅ into amorphous SiO₂, as a mean over its interfaces, is 0.75 eV (24%) under one laboratory's measurement. "}], "members": [{"member": "25%: a dangling bond on Si, backed by two Si and one Ge, with Si₀.₇₅Ge₀.₂₅", "HSE06": -0.09, "HISS": 0.01, "r²SCAN": -0.19}, {"member": "50%: a dangling bond on Si, backed by two Si and one Ge, with Si₀.₅Ge₀.₅", "note": "At mid-gap HSE06 has the charge −1 when bare, and 0 with the passivant.", "HSE06": -0.01, "HISS": 0.03, "r²SCAN": -0.07}], "agreement": {"margin": 0.05, "all methods": {"on_each_member's_sign": {"agree": 0, "disagree": 0, "too_close_to_tell": 2}, "on_each_pair's_order": {"agree": 0, "disagree": 0, "too_close_to_tell": 1}}, "HISS against HSE06": {"on_each_member's_sign": {"agree": 0, "disagree": 0, "too_close_to_tell": 2}, "on_each_pair's_order": {"agree": 0, "disagree": 0, "too_close_to_tell": 1}, "mean_difference": 0.07, "mean_absolute_difference_as_percent_of_the_mean_size": null, "mean_absolute_difference_in_changes_between_members_as_percent_of_their_mean_size": 75.0}, "r²SCAN against HSE06": {"on_each_member's_sign": {"agree": 1, "disagree": 0, "too_close_to_tell": 1}, "on_each_pair's_order": {"agree": 1, "disagree": 0}, "mean_difference": -0.08, "mean_absolute_difference_as_percent_of_the_mean_size": null, "mean_absolute_difference_in_changes_between_members_as_percent_of_their_mean_size": 50.0}}}, {"quantity": "the level 0/−1 with the passivant, in eV over the valence edge of the material that each member names", "methods_and_checks": [{"for": ["25%: a dangling bond on Si, backed by two Si and one Ge, with Si₀.₇₅Ge₀.₂₅"], "about": "Plane-wave PAW DFT, with waves that fade out about a cutoff of 510 eV and end at 561, the one k-point (¼, ¼, ¼) and 0.01 eV of Gaussian smearing. The meta-GGA r²SCAN and the screened hybrid HSE06 each relaxed all the atoms, at a fixed lattice. The learned potential PET-MAD proposed the forms. Each defect is in its lowest held charge, and a group such as OH is whole unless a note says otherwise. A layer's band edges are calculated apart, in the same functional on a k-mesh, and lined up by the potential at its inner atoms. They are the bulk material's, and lack a thin layer's confinement, though a monolayer's are those of the lone sheet. A crystal's have r²SCAN's shift from spin–orbit coupling, which nothing else has, and a glass's lie in the tails of its bands. Against 10 measured activation energies of H₂'s reaction with dangling bonds and of the H's loss, with zero-point terms, HSE06 was 0.35 eV off on average (16% of their size). That missed our marks, but beat predicting no change between like cases. The others' mean misses were: HISS 0.36 eV (17%), r²SCAN 0.39 eV (18%). At the Si and Ge of a channel, its barriers counted from H₂ in the gas were on average 0.33 eV too low (21%), and its energies to free an H atom 0.48 eV too high (18%). Some of the measured barriers count from H₂ dissolved in the oxide, which could move that first error by 0.1 eV (6%) either way. Those are all in Si, SiGe, SiC or SiO₂, and no other material's, passivant's or step's energy was checked. r²SCAN's anharmonic X–H stretches were on average 2.6% from 12 measured ones, some of them on free surfaces. That failed our check, as it did no better between like cases than predicting no change. Against 10 measured levels of dangling bonds at Si and SiC under SiO₂, HSE06 was 0.58 eV off on average (28% of the gap). That failed our check, as it did no better between like cases than predicting no change. On Si its +1/0 levels were on average 0.31 eV too low (28%), and its 0/−1 levels 0.13 eV too high (12%). On SiC those of a C adatom over a second-layer C, which may not be the measured centre, were 2.01 eV too high (62%). Against 46 measured levels of main-group defects in bulk crystals, placed in the middle of such stacks' channels, HSE06 gave a value for 43, and was 0.13 eV off on average (7% of the gap). That missed our marks, but beat predicting no change between like cases. Against 24 measured levels of transition metals placed likewise, HSE06 was 0.18 eV off on average (13% of the gap). That passed our check. Against 9 measured levels in insulators, which are less surely assigned, HSE06 gave a value for 7, and was 0.54 eV off on average (8% of the insulator's calculated gap), mostly too low. That missed our marks, but beat predicting no change between like cases. Against 36 measured valence offsets at insulators, HSE06 was 0.73 eV off on average (36% of their size), mostly too low. That missed our marks, but beat predicting no change between like cases. HSE06's isotropic hyperfine couplings were a median of 22% from 9 measured ones. That missed our marks, but beat predicting no change between like cases. For HfO₂/SiO₂ on Si₀.₇₅Ge₀.₂₅(001), the HSE06 barrier for holes from amorphous HfO₂ into amorphous SiO₂, as a mean over its interfaces, is 0.54 eV (53%) under the median of 2 laboratories' measurements. "}, {"for": ["50%: a dangling bond on Si, backed by two Si and one Ge, with Si₀.₅Ge₀.₅"], "about": "Plane-wave PAW DFT, with waves that fade out about a cutoff of 510 eV and end at 561, the one k-point (¼, ¼, ¼) and 0.01 eV of Gaussian smearing. The meta-GGA r²SCAN and the screened hybrid HSE06 each relaxed all the atoms, at a fixed lattice. The learned potential PET-MAD proposed the forms. Each defect is in its lowest held charge, and a group such as OH is whole unless a note says otherwise. A layer's band edges are calculated apart, in the same functional on a k-mesh, and lined up by the potential at its inner atoms. They are the bulk material's, and lack a thin layer's confinement, though a monolayer's are those of the lone sheet. A crystal's have r²SCAN's shift from spin–orbit coupling, which nothing else has, and a glass's lie in the tails of its bands. Against 10 measured activation energies of H₂'s reaction with dangling bonds and of the H's loss, with zero-point terms, HSE06 was 0.35 eV off on average (16% of their size). That missed our marks, but beat predicting no change between like cases. The others' mean misses were: HISS 0.36 eV (17%), r²SCAN 0.39 eV (18%). At the Si and Ge of a channel, its barriers counted from H₂ in the gas were on average 0.33 eV too low (21%), and its energies to free an H atom 0.48 eV too high (18%). Some of the measured barriers count from H₂ dissolved in the oxide, which could move that first error by 0.1 eV (6%) either way. Those are all in Si, SiGe, SiC or SiO₂, and no other material's, passivant's or step's energy was checked. r²SCAN's anharmonic X–H stretches were on average 2.6% from 12 measured ones, some of them on free surfaces. That failed our check, as it did no better between like cases than predicting no change. Against 10 measured levels of dangling bonds at Si and SiC under SiO₂, HSE06 was 0.58 eV off on average (28% of the gap). That failed our check, as it did no better between like cases than predicting no change. On Si its +1/0 levels were on average 0.31 eV too low (28%), and its 0/−1 levels 0.13 eV too high (12%). On SiC those of a C adatom over a second-layer C, which may not be the measured centre, were 2.01 eV too high (62%). Against 46 measured levels of main-group defects in bulk crystals, placed in the middle of such stacks' channels, HSE06 gave a value for 43, and was 0.13 eV off on average (7% of the gap). That missed our marks, but beat predicting no change between like cases. Against 24 measured levels of transition metals placed likewise, HSE06 was 0.18 eV off on average (13% of the gap). That passed our check. Against 9 measured levels in insulators, which are less surely assigned, HSE06 gave a value for 7, and was 0.54 eV off on average (8% of the insulator's calculated gap), mostly too low. That missed our marks, but beat predicting no change between like cases. Against 36 measured valence offsets at insulators, HSE06 was 0.73 eV off on average (36% of their size), mostly too low. That missed our marks, but beat predicting no change between like cases. HSE06's isotropic hyperfine couplings were a median of 22% from 9 measured ones. That missed our marks, but beat predicting no change between like cases. For HfO₂/SiO₂ on Si₀.₅Ge₀.₅(001), the HSE06 barrier for holes from amorphous HfO₂ into amorphous SiO₂, as a mean over its interfaces, is 0.54 eV (53%) under the median of 2 laboratories' measurements. For HfO₂/SiO₂ on Si₀.₅Ge₀.₅(001), the HSE06 barrier for electrons from Si₀.₅Ge₀.₅ into amorphous SiO₂, as a mean over its interfaces, is 0.75 eV (24%) under one laboratory's measurement. "}], "members": [{"member": "25%: a dangling bond on Si, backed by two Si and one Ge, with Si₀.₇₅Ge₀.₂₅", "HSE06": 1.0, "HISS": 1.26, "TASK": 0.79, "r²SCAN": 0.67}, {"member": "50%: a dangling bond on Si, backed by two Si and one Ge, with Si₀.₅Ge₀.₅", "HSE06": 0.71, "HISS": 0.94, "TASK": 0.52, "r²SCAN": 0.39}], "agreement": {"margin": 0.05, "HISS against HSE06": {"on_each_member's_sign": {"agree": 2, "disagree": 0}, "on_each_pair's_order": {"agree": 1, "disagree": 0}, "mean_difference": 0.245, "mean_absolute_difference_as_percent_of_the_mean_size": 28.7, "mean_absolute_difference_in_changes_between_members_as_percent_of_their_mean_size": 10.3}, "TASK against HSE06": {"on_each_member's_sign": {"agree": 2, "disagree": 0}, "on_each_pair's_order": {"agree": 1, "disagree": 0}, "mean_difference": -0.2, "mean_absolute_difference_as_percent_of_the_mean_size": 23.4, "mean_absolute_difference_in_changes_between_members_as_percent_of_their_mean_size": 6.9}, "r²SCAN against HSE06": {"on_each_member's_sign": {"agree": 2, "disagree": 0}, "on_each_pair's_order": {"agree": 1, "disagree": 0}, "mean_difference": -0.325, "mean_absolute_difference_as_percent_of_the_mean_size": 38.0, "mean_absolute_difference_in_changes_between_members_as_percent_of_their_mean_size": 3.4}}}, {"quantity": "the level −1/−2 with the passivant, in eV over the valence edge of the material that each member names", "methods_and_checks": [{"for": ["25%: a dangling bond on Si, backed by two Si and one Ge, with Si₀.₇₅Ge₀.₂₅"], "about": "Plane-wave PAW DFT, with waves that fade out about a cutoff of 510 eV and end at 561, the one k-point (¼, ¼, ¼) and 0.01 eV of Gaussian smearing. The meta-GGA r²SCAN and the screened hybrid HSE06 each relaxed all the atoms, at a fixed lattice. The learned potential PET-MAD proposed the forms. Each defect is in its lowest held charge, and a group such as OH is whole unless a note says otherwise. A layer's band edges are calculated apart, in the same functional on a k-mesh, and lined up by the potential at its inner atoms. They are the bulk material's, and lack a thin layer's confinement, though a monolayer's are those of the lone sheet. A crystal's have r²SCAN's shift from spin–orbit coupling, which nothing else has, and a glass's lie in the tails of its bands. Against 10 measured activation energies of H₂'s reaction with dangling bonds and of the H's loss, with zero-point terms, HSE06 was 0.35 eV off on average (16% of their size). That missed our marks, but beat predicting no change between like cases. The others' mean misses were: HISS 0.36 eV (17%), r²SCAN 0.39 eV (18%). At the Si and Ge of a channel, its barriers counted from H₂ in the gas were on average 0.33 eV too low (21%), and its energies to free an H atom 0.48 eV too high (18%). Some of the measured barriers count from H₂ dissolved in the oxide, which could move that first error by 0.1 eV (6%) either way. Those are all in Si, SiGe, SiC or SiO₂, and no other material's, passivant's or step's energy was checked. r²SCAN's anharmonic X–H stretches were on average 2.6% from 12 measured ones, some of them on free surfaces. That failed our check, as it did no better between like cases than predicting no change. Against 10 measured levels of dangling bonds at Si and SiC under SiO₂, HSE06 was 0.58 eV off on average (28% of the gap). That failed our check, as it did no better between like cases than predicting no change. On Si its +1/0 levels were on average 0.31 eV too low (28%), and its 0/−1 levels 0.13 eV too high (12%). On SiC those of a C adatom over a second-layer C, which may not be the measured centre, were 2.01 eV too high (62%). Against 46 measured levels of main-group defects in bulk crystals, placed in the middle of such stacks' channels, HSE06 gave a value for 43, and was 0.13 eV off on average (7% of the gap). That missed our marks, but beat predicting no change between like cases. Against 24 measured levels of transition metals placed likewise, HSE06 was 0.18 eV off on average (13% of the gap). That passed our check. Against 9 measured levels in insulators, which are less surely assigned, HSE06 gave a value for 7, and was 0.54 eV off on average (8% of the insulator's calculated gap), mostly too low. That missed our marks, but beat predicting no change between like cases. Against 36 measured valence offsets at insulators, HSE06 was 0.73 eV off on average (36% of their size), mostly too low. That missed our marks, but beat predicting no change between like cases. HSE06's isotropic hyperfine couplings were a median of 22% from 9 measured ones. That missed our marks, but beat predicting no change between like cases. For HfO₂/SiO₂ on Si₀.₇₅Ge₀.₂₅(001), the HSE06 barrier for holes from amorphous HfO₂ into amorphous SiO₂, as a mean over its interfaces, is 0.54 eV (53%) under the median of 2 laboratories' measurements. "}, {"for": ["50%: a dangling bond on Si, backed by two Si and one Ge, with Si₀.₅Ge₀.₅"], "about": "Plane-wave PAW DFT, with waves that fade out about a cutoff of 510 eV and end at 561, the one k-point (¼, ¼, ¼) and 0.01 eV of Gaussian smearing. The meta-GGA r²SCAN and the screened hybrid HSE06 each relaxed all the atoms, at a fixed lattice. The learned potential PET-MAD proposed the forms. Each defect is in its lowest held charge, and a group such as OH is whole unless a note says otherwise. A layer's band edges are calculated apart, in the same functional on a k-mesh, and lined up by the potential at its inner atoms. They are the bulk material's, and lack a thin layer's confinement, though a monolayer's are those of the lone sheet. A crystal's have r²SCAN's shift from spin–orbit coupling, which nothing else has, and a glass's lie in the tails of its bands. Against 10 measured activation energies of H₂'s reaction with dangling bonds and of the H's loss, with zero-point terms, HSE06 was 0.35 eV off on average (16% of their size). That missed our marks, but beat predicting no change between like cases. The others' mean misses were: HISS 0.36 eV (17%), r²SCAN 0.39 eV (18%). At the Si and Ge of a channel, its barriers counted from H₂ in the gas were on average 0.33 eV too low (21%), and its energies to free an H atom 0.48 eV too high (18%). Some of the measured barriers count from H₂ dissolved in the oxide, which could move that first error by 0.1 eV (6%) either way. Those are all in Si, SiGe, SiC or SiO₂, and no other material's, passivant's or step's energy was checked. r²SCAN's anharmonic X–H stretches were on average 2.6% from 12 measured ones, some of them on free surfaces. That failed our check, as it did no better between like cases than predicting no change. Against 10 measured levels of dangling bonds at Si and SiC under SiO₂, HSE06 was 0.58 eV off on average (28% of the gap). That failed our check, as it did no better between like cases than predicting no change. On Si its +1/0 levels were on average 0.31 eV too low (28%), and its 0/−1 levels 0.13 eV too high (12%). On SiC those of a C adatom over a second-layer C, which may not be the measured centre, were 2.01 eV too high (62%). Against 46 measured levels of main-group defects in bulk crystals, placed in the middle of such stacks' channels, HSE06 gave a value for 43, and was 0.13 eV off on average (7% of the gap). That missed our marks, but beat predicting no change between like cases. Against 24 measured levels of transition metals placed likewise, HSE06 was 0.18 eV off on average (13% of the gap). That passed our check. Against 9 measured levels in insulators, which are less surely assigned, HSE06 gave a value for 7, and was 0.54 eV off on average (8% of the insulator's calculated gap), mostly too low. That missed our marks, but beat predicting no change between like cases. Against 36 measured valence offsets at insulators, HSE06 was 0.73 eV off on average (36% of their size), mostly too low. That missed our marks, but beat predicting no change between like cases. HSE06's isotropic hyperfine couplings were a median of 22% from 9 measured ones. That missed our marks, but beat predicting no change between like cases. For HfO₂/SiO₂ on Si₀.₅Ge₀.₅(001), the HSE06 barrier for holes from amorphous HfO₂ into amorphous SiO₂, as a mean over its interfaces, is 0.54 eV (53%) under the median of 2 laboratories' measurements. For HfO₂/SiO₂ on Si₀.₅Ge₀.₅(001), the HSE06 barrier for electrons from Si₀.₅Ge₀.₅ into amorphous SiO₂, as a mean over its interfaces, is 0.75 eV (24%) under one laboratory's measurement. "}], "members": [{"member": "25%: a dangling bond on Si, backed by two Si and one Ge, with Si₀.₇₅Ge₀.₂₅", "HSE06": 1.1, "HISS": 1.39, "TASK": 0.85}, {"member": "50%: a dangling bond on Si, backed by two Si and one Ge, with Si₀.₅Ge₀.₅", "HSE06": 0.79, "HISS": 1.08, "TASK": 0.6, "r²SCAN": 0.55}]}]}